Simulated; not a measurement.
{"formula": "Sc1.938Al0.062Te3", "space_group": "Fddd", "property": "random alloy", "of": {"alloy": "(Sc1-xAlx)2Te3", "x": 0.031}, "method": {"name": "r²SCAN+rVV10 on a special quasirandom cell of 80 atoms, at 0 K and without the entropy of mixing; the gap is HSE06's without spin–orbit coupling, self-consistent on one k-point, plus what a dense mesh adds in the end members, and with degenerate band edges averaged", "program": "The DFT code, and icet 4.0 for the arrangement", "known_error": "In our tests on 27 semiconductors to which it gave under 1 eV, HSE06 missed the measured gap by 0.2 eV on average."}, "notes": ["A point with no name holds a band edge of an end member, and in the alloy may lie on a valley's slope.", "In our tests two codes' mixing energies differed by up to 1.3 meV per atom, which here would be 0.11 eV in the interaction parameter.", "The cell holds a single Al atom, so it shows an isolated impurity and no clusters.", "The distances are means over each shared site's 6 nearest atoms.", "Al could take 2 kinds of site, and which it prefers wasn't sought.", "The formation energy is relative to hcp Sc (ferromagnetic in r²SCAN+rVV10, unlike the real metal; the moments lower that metal by about 40 meV per Sc atom), fcc Al and trigonal Te.", "Coordinates of k are in the reciprocal axes of the conventional cell."], "caution": "Some of these results are doubtful; see the notes after them.", "structure": {"origin_choice": 2, "cell": {"a": 8.245, "b": 11.658, "c": 24.672}, "sites": [[{"Sc": 0.969, "Al": 0.031}, "16g", 0.125, 0.125, 0.0429], [{"Sc": 0.969, "Al": 0.031}, "16g", 0.125, 0.125, 0.3744], ["Te", "16e", 0.3781, 0.125, 0.125], ["Te", "32h", 0.1246, 0.3749, 0.5422]], "relaxed_in": "r²SCAN+rVV10", "starting_structure": "one between the relaxed Sc2Te3 and Al2Te3, both begun in the structure of Sc2Te3, which is a measured one from the Crystallography Open Database"}, "values": {"band_gap_eV": 0.63, "band_gap_with_spin_orbit_eV": 0.32, "gap_type": null, "valence_top_at": "Γ", "conduction_bottom_at": "Γ", "gaps_to_the_conduction_edge_at_other_points_eV": {"zone-boundary point k = (0, 1, 0)": 0.64, "near k = (0.79, 0, 0)": 0.85, "near k = (0.5, 0, 0)": 1.0}, "bowing_at_this_x_eV": -0.89, "bowing_with_spin_orbit_eV": -0.65, "end_members_gaps_in_this_structure_eV": {"Sc2Te3": 0.6, "Al2Te3": 0.39}, "mixing_energy_meV_per_atom": 4.8, "interaction_parameter_eV_per_shared_site": 0.396, "formation_energy_eV_per_atom": -1.405, "density_g_per_cm3": 5.28, "volume_Å3_per_atom": 29.64, "volume_above_vegards_law_percent": 0.0, "mean_nearest_neighbour_distances_Å": {"Sc–Te": 2.92, "Al–Te": 2.83}}, "ground_state": {"method": "r²SCAN+rVV10", "program": "dft", "energy_above_hull_meV_per_atom": 8}, "notes_on_the_results": {"notes": ["The direct and indirect gaps are too close to tell which is the smaller.", "The gap with spin–orbit coupling is HSE06's, less the 0.31 eV that the coupling takes from r²SCAN+rVV10's gap in this cell.", "The bowing is of the gap at Γ, which is 0.60 eV in Sc2Te3 and 0.82 in Al2Te3.", "By a learned potential, Al2Te3 would distort in this structure and gain 10 meV per atom. Its energy and volume leave that out, while the alloy's cell was free to distort, so the mixing energy may be too low, and the departure from Vegard's law may be the distortion's.", "Among measured and predicted phases the hull is of Sc2Te3 (Fddd) and Al2Te3 (P2_1/c), and lies 3 meV per atom below the end members in this structure, from which the mixing energy is taken.", "The structure is the supercell's average, in Sc2Te3's symmetry, and the atoms lie up to 0.12 Å from its sites. A learned potential took the relaxation's first steps, and DFT finished it."]}, "run_times": {"this_property": ["r²SCAN+rVV10 single point, 4 runs (20 atoms): from 9 s (25 k-points, spin-polarised, light settings) to 15 s (96 k-points) on 16 vCPUs (AMD EPYC), summing to 48 s.", "r²SCAN+rVV10 single point, 2 runs (20 atoms, 25 k-points): 12 s (light settings) and 15 s on 4 vCPUs (AMD EPYC).", "r²SCAN+rVV10 relaxation (20 atoms, 32 k-points, 5 steps): 15 s on 16 vCPUs (AMD EPYC).", "r²SCAN+rVV10 single point with band energies, 2 runs (20 atoms, 48 k-points): 13 s (bands at 18 k-points) and 22 s (bands at 63 k-points) on 16 vCPUs.", "r²SCAN+rVV10+SOC single point with band energies (20 atoms, 25 k-points, bands at 9 k-points): 26 s on 16 vCPUs (AMD EPYC).", "r²SCAN+rVV10+SOC single point with density of states (20 atoms, 32 k-points, 256-point k-mesh for the density of states): 72 s on 16 vCPUs (AMD EPYC).", "The learned potential PET-MAD, first guess at the structure, which DFT may not use (20 atoms): 11 s on 4 vCPUs (AMD EPYC).", "r²SCAN+rVV10 single point, 2 runs (20 atoms, spin-polarised): 5 s (24 k-points, light settings) and 22 s (25 k-points) on 16 vCPUs.", "r²SCAN+rVV10 single point, 4 runs (20 atoms): from 16 s (24 k-points, light settings) to 39 s (32 k-points, spin-polarised) on 4 vCPUs (Intel Xeon), summing to 2.1 min.", "r²SCAN+rVV10 relaxation, 5 runs: from 12 s (20 atoms, 96 k-points, 2 steps) to 2.7 min (80 atoms, 2×2×2 k-mesh, 5 steps) on 16 vCPUs (Intel Xeon), summing to 3.9 min.", "r²SCAN+rVV10 single point with band energies, 4 runs: from 5 s (20 atoms, 48 k-points, bands at 10 k-points) to 24 s (20 atoms, 48 k-points, bands at 60 k-points) on 16 vCPUs, summing to 64 s.", "r²SCAN+rVV10 single point with band energies, 2 runs (20 atoms, 4 k-points, bands at 4 k-points): 16 to 21 s each on 4 vCPUs (Intel Xeon).", "The learned potential PET-MAD, relaxations of the shaken end members, with the choice of their supercell (80 atoms): 2.3 min on 4 vCPUs (AMD EPYC).", "HSE06 single point with band energies, 2 runs (20 atoms, 32 k-points, bands at 4 k-points): 42 to 64 s each on 32 vCPUs (Intel Xeon).", "HSE06 single point with band energies, 2 runs (20 atoms, 4 k-points, bands at 4 k-points): 39 to 76 s each on 16 vCPUs.", "icet and the learned potential PET-MAD, search for a special quasirandom structure, and its relaxation to start DFT from (80 atoms): 36 s on 4 vCPUs (AMD EPYC).", "r²SCAN+rVV10+SOC single point with band energies, 3 runs: from 13 s (20 atoms, 4 k-points, bands at 4 k-points) to 2.2 min (80 atoms, 1 k-point, bands at 1 k-point) on 16 vCPUs (Intel Xeon), summing to 2.8 min.", "HSE06 single point with unfolded bands (80 atoms, 1 k-point, bands at 4 k-points): 48 min on 32 vCPUs (Intel Xeon).", "Together these used 31 vCPU-hours.", "Of these, the runs added for a random alloy's supercell (methods run: r²SCAN+rVV10, a learned potential, HSE06, r²SCAN+rVV10+SOC) used 30 vCPU-hours.", "A calculation may also rest on runs that weren't added for it.", "Its runs, timed or not, include those on its pure end members."]}}